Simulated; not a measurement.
{"formula": "La4Ti5O2S12", "space_group": "Amm2", "property": "electric field gradients and quadrupole couplings", "method": {"name": "r²SCAN", "program": "dft", "known_error": "In our tests on 74 crystals, none a known magnet or with a U, 83 quadrupole couplings lay typically 10% from the measured ones, but small ones can be far off, and in four salts with nearly degenerate d orbitals Fe's Mössbauer splittings were mostly 1.6 to 3 times too large."}, "notes": ["The gradients are for atoms at rest. Vzz is the tensor's principal value of largest size. A coupling is the size of eQVzz/h, for the isotope's tabulated quadrupole moment Q (Stone, IAEA, INDC(NDS)-0833, 2021). A site's number counts its element's sites in the structure's order.", "The gradients are those of the magnetic state, whose order, uneven filling of the orbitals or slight distortion can give a site a gradient or an asymmetry that the structure's symmetry forbids. Where it makes a site's atoms differ, the largest is given. An NQR line leaves out the hyperfine field of that order, which would split it.", "The remaining notes are on the crystal's structure and ground state.", "r²SCAN can choose the wrong magnetic order, or give one to a crystal that really has none."], "caution": "Some of these results are doubtful; see the notes after them.", "structure": {"cell": {"a": 8.514, "b": 14.59, "c": 14.628}, "sites": [["La", "4c", 0.2592, 0, 0], ["La", "4c", 0.2667, 0, 0.4214], ["La", "8f", 0.2643, 0.2082, 0.2155], ["Ti", "2a", 0, 0, 0.2267], ["Ti", "2a", 0, 0, 0.7199], ["Ti", "4d", 0, 0.1804, 0.541], ["Ti", "4e", 0.5, 0.1016, 0.611], ["Ti", "4e", 0.5, 0.1034, 0.8152], ["Ti", "4e", 0.5, 0.2471, 0.962], ["O", "2b", 0.5, 0, 0.5235], ["O", "2b", 0.5, 0, 0.8993], ["O", "4e", 0.5, 0.1889, 0.7114], ["S", "2a", 0, 0, 0.5479], ["S", "2a", 0, 0, 0.8739], ["S", "4c", 0.27, 0, 0.2116], ["S", "4c", 0.318, 0, 0.7103], ["S", "4d", 0, 0.1276, 0.3484], ["S", "4d", 0, 0.1378, 0.087], ["S", "4d", 0, 0.1649, 0.7013], ["S", "4e", 0.5, 0.131, 0.0806], ["S", "4e", 0.5, 0.1312, 0.3448], ["S", "8f", 0.2823, 0.1708, 0.8821], ["S", "8f", 0.2851, 0.1736, 0.5375]], "relaxed_in": "r²SCAN", "starting_structure": "a calculated one from the Alexandria database"}, "values": {"sites": {"La1": {"Vzz_1e21_V_per_m2": -6.13, "asymmetry": 0.93, "Vzz_axis": "at 64° to its shortest bond (to O)", "isotope": "139La", "quadrupole_coupling_size_MHz": 30.5, "highest_NQR_line_MHz": 5.94}, "La2": {"Vzz_1e21_V_per_m2": 7.18, "asymmetry": 0.96, "Vzz_axis": "along b", "isotope": "139La", "quadrupole_coupling_size_MHz": 35.7, "highest_NQR_line_MHz": 6.9}, "La3": {"Vzz_1e21_V_per_m2": 7.51, "asymmetry": 0.64, "Vzz_axis": "at 74° to its shortest bond (to O)", "isotope": "139La", "quadrupole_coupling_size_MHz": 37.4, "highest_NQR_line_MHz": 7.67}, "Ti1": {"Vzz_1e21_V_per_m2": -5.41, "asymmetry": 0.02, "isotope": "49Ti", "quadrupole_coupling_size_MHz": 32.3, "highest_NQR_line_MHz": 6.92}, "Ti2": {"Vzz_1e21_V_per_m2": 5.48, "asymmetry": 0.72, "isotope": "49Ti", "quadrupole_coupling_size_MHz": 32.7, "highest_NQR_line_MHz": 6.62}, "Ti3": {"Vzz_1e21_V_per_m2": -8.79, "asymmetry": 0.58, "isotope": "49Ti", "quadrupole_coupling_size_MHz": 52.5, "highest_NQR_line_MHz": 10.9}, "Ti4": {"Vzz_1e21_V_per_m2": -3.51, "asymmetry": 0.02, "isotope": "49Ti", "quadrupole_coupling_size_MHz": 20.9, "highest_NQR_line_MHz": 4.49}, "Ti5": {"Vzz_1e21_V_per_m2": -3.18, "asymmetry": 0.6, "isotope": "49Ti", "quadrupole_coupling_size_MHz": 19.0, "highest_NQR_line_MHz": 3.92}, "Ti6": {"Vzz_1e21_V_per_m2": 4.71, "asymmetry": 0.47, "isotope": "49Ti", "quadrupole_coupling_size_MHz": 28.1, "highest_NQR_line_MHz": 5.88}, "O1": {"Vzz_1e21_V_per_m2": -1.53, "asymmetry": 0.67, "isotope": "17O", "quadrupole_coupling_size_MHz": 0.944, "highest_NQR_line_MHz": 0.264}, "O2": {"Vzz_1e21_V_per_m2": -1.84, "asymmetry": 0.7, "isotope": "17O", "quadrupole_coupling_size_MHz": 1.14, "highest_NQR_line_MHz": 0.316}, "O3": {"Vzz_1e21_V_per_m2": -1.67, "asymmetry": 0.66, "isotope": "17O", "quadrupole_coupling_size_MHz": 1.04, "highest_NQR_line_MHz": 0.29}, "S1": {"Vzz_1e21_V_per_m2": 4.21, "asymmetry": 0.65, "isotope": "33S", "quadrupole_coupling_size_MHz": 7.06, "highest_NQR_line_MHz": 3.77}, "S2": {"Vzz_1e21_V_per_m2": 0.73, "asymmetry": 0.4, "isotope": "33S", "quadrupole_coupling_size_MHz": 1.23, "highest_NQR_line_MHz": 0.632}, "S3": {"Vzz_1e21_V_per_m2": -4.89, "asymmetry": 0.01, "isotope": "33S", "quadrupole_coupling_size_MHz": 8.2, "highest_NQR_line_MHz": 4.1}, "S4": {"Vzz_1e21_V_per_m2": 1.27, "asymmetry": 0.11, "isotope": "33S", "quadrupole_coupling_size_MHz": 2.12, "highest_NQR_line_MHz": 1.06}, "S5": {"Vzz_1e21_V_per_m2": 3.16, "asymmetry": 0.71, "isotope": "33S", "quadrupole_coupling_size_MHz": 5.3, "highest_NQR_line_MHz": 2.87}, "S6": {"Vzz_1e21_V_per_m2": 3.97, "asymmetry": 0.13, "isotope": "33S", "quadrupole_coupling_size_MHz": 6.66, "highest_NQR_line_MHz": 3.34}, "S7": {"Vzz_1e21_V_per_m2": 0.39, "asymmetry": 0.04, "isotope": "33S", "quadrupole_coupling_size_MHz": 0.651, "highest_NQR_line_MHz": 0.326}, "S8": {"Vzz_1e21_V_per_m2": -1.7, "asymmetry": 0.29, "isotope": "33S", "quadrupole_coupling_size_MHz": 2.85, "highest_NQR_line_MHz": 1.44}, "S9": {"Vzz_1e21_V_per_m2": -1.18, "asymmetry": 0.9, "isotope": "33S", "quadrupole_coupling_size_MHz": 1.98, "highest_NQR_line_MHz": 1.12}, "S10": {"Vzz_1e21_V_per_m2": -2.61, "asymmetry": 0.5, "isotope": "33S", "quadrupole_coupling_size_MHz": 4.38, "highest_NQR_line_MHz": 2.28}, "S11": {"Vzz_1e21_V_per_m2": -0.79, "asymmetry": 0.21, "isotope": "33S", "quadrupole_coupling_size_MHz": 1.32, "highest_NQR_line_MHz": 0.667}}}, "ground_state": {"method": "r²SCAN", "program": "dft", "energy_above_hull_meV_per_atom": 18, "magnetic_order": "ferromagnetic"}, "notes_on_the_results": {"notes": ["Where the asymmetry is near 1, Vzz's sign and axis say little.", "The remaining notes are on the crystal's structure and ground state.", "The crystal's relaxation moved far from the starting structure.", "The crystal's relaxation began in space group Pm with 46 atoms in the primitive cell, and ended within 0.03 Å of the higher symmetry of space group Amm2.", "Without a U, the gap in r²SCAN of a compound with moments on an open d shell can be several times too narrow."]}, "run_times": {"this_property": ["r²SCAN single point with electric field gradients (46 atoms, 48 k-points, spin-polarised): 5.9 min on 16 vCPUs (Intel Xeon)."]}}